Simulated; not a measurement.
{"series": "Ions by the loss of X from BMeX, in the gas", "what_changes": "the ligand X", "about": "These values are gathered from the members' own records, and the series may have further members that aren't given here. A pair of members is compared in the methods that have both. The methods disagree on it if two put it in opposite orders, each by more than any stated margin, and it's otherwise too close to tell if one is within that margin. Signs are counted likewise. A percentage is null where the mean size is within the margin. Agreement between methods doesn't show that they're right.", "quantities": [{"quantity": "the threshold at 0 K of dissociative attachment, with the electron on what is lost, in eV", "methods_and_checks": ["A threshold is the least energy that an electron has to bring for the parts at rest, with no barrier or resonance calculated, and a negative one means that the step gives out energy. Single points in PySCF, in a triple-zeta basis with diffuse functions (quadruple zeta for CCSD(T)), on ωB97X-D3(BJ) structures, with a shared spin–orbit shift and, unless the value is vertical, zero-point energy. A member may never have been made. Each ion has the lowest form that any start reached. Other isomers weren't searched for, and may lie lower. Thresholds of attachment aren't checked against measurements."], "members": [{"member": "e⁻ + BHMe → BMe + H⁻ (X = H)", "ωB97M-V": 2.29, "PBE0-D3(BJ)": 2.73, "r²SCAN-D4": 2.8, "B2GP-PLYP-D3(BJ)": 2.7, "CCSD(T)": 2.32}, {"member": "e⁻ + BMe2 → BMe + CH3⁻ (X = Me)", "ωB97M-V": 3.07, "PBE0-D3(BJ)": 3.52, "r²SCAN-D4": 3.56, "B2GP-PLYP-D3(BJ)": 3.28, "CCSD(T)": 2.99}, {"member": "e⁻ + BMeEt → BMe + C2H5⁻ (X = Et)", "ωB97M-V": 3.2, "PBE0-D3(BJ)": 3.66, "r²SCAN-D4": 3.68, "B2GP-PLYP-D3(BJ)": 3.43, "CCSD(T)": 3.14}, {"member": "e⁻ + BMeF → BMe + F⁻ (X = F)", "ωB97M-V": 2.54, "PBE0-D3(BJ)": 2.93, "r²SCAN-D4": 3.07, "B2GP-PLYP-D3(BJ)": 2.69, "CCSD(T)": 2.51}, {"member": "e⁻ + BMeCl → BMe + Cl⁻ (X = Cl)", "ωB97M-V": 0.4, "PBE0-D3(BJ)": 0.85, "r²SCAN-D4": 0.95, "B2GP-PLYP-D3(BJ)": 0.61, "CCSD(T)": 0.4}, {"member": "e⁻ + BMeBr → BMe + Br⁻ (X = Br)", "ωB97M-V": -0.11, "PBE0-D3(BJ)": 0.34, "r²SCAN-D4": 0.44, "B2GP-PLYP-D3(BJ)": 0.11, "CCSD(T)": -0.12}, {"member": "e⁻ + BMeI → BMe + I⁻ (X = I)", "ωB97M-V": -0.65, "PBE0-D3(BJ)": -0.16, "r²SCAN-D4": -0.08, "B2GP-PLYP-D3(BJ)": -0.38, "CCSD(T)": -0.63}, {"member": "e⁻ + BMe(NH2) → BMe + NH2⁻ (X = NH2, amido)", "ωB97M-V": 3.82, "PBE0-D3(BJ)": 4.28, "r²SCAN-D4": 4.31, "B2GP-PLYP-D3(BJ)": 3.99, "CCSD(T)": 3.71}, {"member": "e⁻ + BMe(NMe2) → BMe + NMe2⁻ (X = NMe2, dimethylamido)", "ωB97M-V": 3.55, "PBE0-D3(BJ)": 3.93, "r²SCAN-D4": 3.93, "B2GP-PLYP-D3(BJ)": 3.75, "CCSD(T)": 3.54}, {"member": "e⁻ + BMe(NEtMe) → BMe + NEtMe⁻ (X = NEtMe, ethylmethylamido)", "ωB97M-V": 3.42, "PBE0-D3(BJ)": 3.81, "r²SCAN-D4": 3.8, "B2GP-PLYP-D3(BJ)": 3.62, "CCSD(T)": 3.41}, {"member": "e⁻ + BMe(NEt2) → BMe + NEt2⁻ (X = NEt2, diethylamido)", "ωB97M-V": 3.31, "PBE0-D3(BJ)": 3.71, "r²SCAN-D4": 3.68, "B2GP-PLYP-D3(BJ)": 3.52, "CCSD(T)": 3.29}, {"member": "e⁻ + BMe(OH) → BMe + OH⁻ (X = OH, hydroxo)", "ωB97M-V": 3.37, "PBE0-D3(BJ)": 3.79, "r²SCAN-D4": 3.86, "B2GP-PLYP-D3(BJ)": 3.5, "CCSD(T)": 3.27}, {"member": "e⁻ + BMe(OMe) → BMe + OCH3⁻ (X = OMe, methoxo)", "ωB97M-V": 3.07, "PBE0-D3(BJ)": 3.43, "r²SCAN-D4": 3.48, "B2GP-PLYP-D3(BJ)": 3.28, "CCSD(T)": 3.06}, {"member": "e⁻ + BMe(OEt) → BMe + OEt⁻ (X = OEt, ethoxo)", "ωB97M-V": 2.96, "PBE0-D3(BJ)": 3.32, "r²SCAN-D4": 3.35, "B2GP-PLYP-D3(BJ)": 3.15, "CCSD(T)": 2.94}, {"member": "e⁻ + BMe(OiPr) → BMe + OiPr⁻ (X = OiPr, isopropoxo)", "ωB97M-V": 2.9, "PBE0-D3(BJ)": 3.27, "r²SCAN-D4": 3.29, "B2GP-PLYP-D3(BJ)": 3.09, "CCSD(T)": 2.86}, {"member": "e⁻ + BMe(OtBu) → BMe + OtBu⁻ (X = OtBu, tert-butoxo)", "ωB97M-V": 2.84, "PBE0-D3(BJ)": 3.23, "r²SCAN-D4": 3.25, "B2GP-PLYP-D3(BJ)": 3.03, "CCSD(T)": 2.79}], "agreement": {"margin": 0.05, "all methods": {"on_each_member's_sign": {"agree": 15, "disagree": 1}, "on_each_pair's_order": {"agree": 112, "disagree": 2, "too_close_to_tell": 6}}, "PBE0-D3(BJ) against ωB97M-V": {"on_each_member's_sign": {"agree": 15, "disagree": 1}, "on_each_pair's_order": {"agree": 115, "disagree": 0, "too_close_to_tell": 5}, "mean_difference": 0.416, "mean_absolute_difference_as_percent_of_the_mean_size": 16.0, "mean_absolute_difference_in_changes_between_members_as_percent_of_their_mean_size": 3.5}, "r²SCAN-D4 against ωB97M-V": {"on_each_member's_sign": {"agree": 15, "disagree": 1}, "on_each_pair's_order": {"agree": 116, "disagree": 0, "too_close_to_tell": 4}, "mean_difference": 0.462, "mean_absolute_difference_as_percent_of_the_mean_size": 17.8, "mean_absolute_difference_in_changes_between_members_as_percent_of_their_mean_size": 5.9}, "B2GP-PLYP-D3(BJ) against ωB97M-V": {"on_each_member's_sign": {"agree": 15, "disagree": 1}, "on_each_pair's_order": {"agree": 116, "disagree": 0, "too_close_to_tell": 4}, "mean_difference": 0.212, "mean_absolute_difference_as_percent_of_the_mean_size": 8.2, "mean_absolute_difference_in_changes_between_members_as_percent_of_their_mean_size": 4.2}, "CCSD(T) against ωB97M-V": {"on_each_member's_sign": {"agree": 16, "disagree": 0}, "on_each_pair's_order": {"agree": 116, "disagree": 0, "too_close_to_tell": 4}, "mean_difference": -0.0312, "mean_absolute_difference_as_percent_of_the_mean_size": 1.4, "mean_absolute_difference_in_changes_between_members_as_percent_of_their_mean_size": 3.3}}}, {"quantity": "the threshold at 0 K of dissociative ionisation, in eV", "methods_and_checks": ["A threshold is the least energy that an electron has to bring for the parts at rest, with no barrier or resonance calculated, and a negative one means that the step gives out energy. Single points in PySCF, in a triple-zeta basis with diffuse functions (quadruple zeta for CCSD(T)), on ωB97X-D3(BJ) structures, with a shared spin–orbit shift and, unless the value is vertical, zero-point energy. A member may never have been made. Each ion has the lowest form that any start reached. Other isomers weren't searched for, and may lie lower. The check that follows covers only the members that are marked as within it. On 16 measured thresholds of dissociative ionisation (of halomethanes, three hydrides and three carbonyls), ωB97M-V is off by a mean of 0.25 eV (2.1%), which passes the limit of 3% that was set beforehand, as do its trends."], "members": [{"member": "e⁻ + BHMe → BMe⁺ + H + 2 e⁻ (X = H)", "ωB97M-V": 11.84, "PBE0-D3(BJ)": 11.85, "r²SCAN-D4": 11.83, "B2GP-PLYP-D3(BJ)": 11.81, "CCSD(T)": 11.9}, {"member": "e⁻ + BMe2 → BMe⁺ + CH3 + 2 e⁻ (X = Me)", "ωB97M-V": 11.91, "PBE0-D3(BJ)": 11.98, "r²SCAN-D4": 11.78, "B2GP-PLYP-D3(BJ)": 11.84, "CCSD(T)": 11.91}, {"member": "e⁻ + BMeEt → BMe⁺ + C2H5 + 2 e⁻ (X = Et)", "ωB97M-V": 11.75, "PBE0-D3(BJ)": 11.8, "r²SCAN-D4": 11.6, "B2GP-PLYP-D3(BJ)": 11.69, "CCSD(T)": 11.78}, {"member": "e⁻ + BMeF → BMe⁺ + F + 2 e⁻ (X = F)", "ωB97M-V": 14.67, "PBE0-D3(BJ)": 14.68, "r²SCAN-D4": 14.71, "B2GP-PLYP-D3(BJ)": 14.66, "CCSD(T)": 14.72}, {"member": "e⁻ + BMeCl → BMe⁺ + Cl + 2 e⁻ (X = Cl)", "ωB97M-V": 12.78, "PBE0-D3(BJ)": 12.9, "r²SCAN-D4": 12.87, "B2GP-PLYP-D3(BJ)": 12.73, "CCSD(T)": 12.79}, {"member": "e⁻ + BMeBr → BMe⁺ + Br + 2 e⁻ (X = Br)", "ωB97M-V": 11.91, "PBE0-D3(BJ)": 12.14, "r²SCAN-D4": 12.12, "B2GP-PLYP-D3(BJ)": 11.95, "CCSD(T)": 12.01}, {"member": "e⁻ + BMeI → BMe⁺ + I + 2 e⁻ (X = I)", "ωB97M-V": 11.06, "PBE0-D3(BJ)": 11.34, "r²SCAN-D4": 11.28, "B2GP-PLYP-D3(BJ)": 11.14, "CCSD(T)": 11.17}, {"member": "e⁻ + BMe(NH2) → BMe⁺ + NH2 + 2 e⁻ (X = NH2, amido)", "ωB97M-V": 13.28, "PBE0-D3(BJ)": 13.35, "r²SCAN-D4": 13.2, "B2GP-PLYP-D3(BJ)": 13.25, "CCSD(T)": 13.3}, {"member": "e⁻ + BMe(NMe2) → BMe⁺ + NMe2 + 2 e⁻ (X = NMe2, dimethylamido)", "ωB97M-V": 12.81, "PBE0-D3(BJ)": 12.86, "r²SCAN-D4": 12.69, "B2GP-PLYP-D3(BJ)": 12.83, "CCSD(T)": 12.92}, {"member": "e⁻ + BMe(NEtMe) → BMe⁺ + NEtMe + 2 e⁻ (X = NEtMe, ethylmethylamido)", "ωB97M-V": 12.78, "PBE0-D3(BJ)": 12.83, "r²SCAN-D4": 12.65, "B2GP-PLYP-D3(BJ)": 12.8, "CCSD(T)": 12.9}, {"member": "e⁻ + BMe(NEt2) → BMe⁺ + NEt2 + 2 e⁻ (X = NEt2, diethylamido)", "ωB97M-V": 12.76, "PBE0-D3(BJ)": 12.82, "r²SCAN-D4": 12.63, "B2GP-PLYP-D3(BJ)": 12.8, "CCSD(T)": 12.89}, {"member": "e⁻ + BMe(OH) → BMe⁺ + OH + 2 e⁻ (X = OH, hydroxo)", "ωB97M-V": 13.86, "PBE0-D3(BJ)": 13.9, "r²SCAN-D4": 13.83, "B2GP-PLYP-D3(BJ)": 13.85, "CCSD(T)": 13.92}, {"member": "e⁻ + BMe(OMe) → BMe⁺ + OCH3 + 2 e⁻ (X = OMe, methoxo)", "ωB97M-V": 13.33, "PBE0-D3(BJ)": 13.33, "r²SCAN-D4": 13.22, "B2GP-PLYP-D3(BJ)": 13.39, "CCSD(T)": 13.46}, {"member": "e⁻ + BMe(OEt) → BMe⁺ + OEt + 2 e⁻ (X = OEt, ethoxo)", "note": "OEt keeps 1 imaginary mode, of up to 64i cm⁻¹, which pushing the atoms that way didn't remove.", "ωB97M-V": 13.3, "PBE0-D3(BJ)": 13.31, "r²SCAN-D4": 13.2, "B2GP-PLYP-D3(BJ)": 13.37, "CCSD(T)": 13.46}, {"member": "e⁻ + BMe(OiPr) → BMe⁺ + OiPr + 2 e⁻ (X = OiPr, isopropoxo)", "ωB97M-V": 13.42, "PBE0-D3(BJ)": 13.42, "r²SCAN-D4": 13.32, "B2GP-PLYP-D3(BJ)": 13.48, "CCSD(T)": 13.56}, {"member": "e⁻ + BMe(OtBu) → BMe⁺ + OtBu + 2 e⁻ (X = OtBu, tert-butoxo)", "ωB97M-V": 13.41, "PBE0-D3(BJ)": 13.42, "r²SCAN-D4": 13.31, "B2GP-PLYP-D3(BJ)": 13.47, "CCSD(T)": 13.54}], "agreement": {"margin": 0.05, "all methods": {"on_each_member's_sign": {"agree": 16, "disagree": 0}, "on_each_pair's_order": {"agree": 107, "disagree": 3, "too_close_to_tell": 10}}, "PBE0-D3(BJ) against ωB97M-V": {"on_each_member's_sign": {"agree": 16, "disagree": 0}, "on_each_pair's_order": {"agree": 108, "disagree": 0, "too_close_to_tell": 12}, "mean_difference": 0.0663, "mean_absolute_difference_as_percent_of_the_mean_size": 0.5, "mean_absolute_difference_in_changes_between_members_as_percent_of_their_mean_size": 7.6}, "r²SCAN-D4 against ωB97M-V": {"on_each_member's_sign": {"agree": 16, "disagree": 0}, "on_each_pair's_order": {"agree": 108, "disagree": 0, "too_close_to_tell": 12}, "mean_difference": -0.0394, "mean_absolute_difference_as_percent_of_the_mean_size": 0.9, "mean_absolute_difference_in_changes_between_members_as_percent_of_their_mean_size": 12.0}, "B2GP-PLYP-D3(BJ) against ωB97M-V": {"on_each_member's_sign": {"agree": 16, "disagree": 0}, "on_each_pair's_order": {"agree": 108, "disagree": 0, "too_close_to_tell": 12}, "mean_difference": 0.0119, "mean_absolute_difference_as_percent_of_the_mean_size": 0.3, "mean_absolute_difference_in_changes_between_members_as_percent_of_their_mean_size": 5.5}, "CCSD(T) against ωB97M-V": {"on_each_member's_sign": {"agree": 16, "disagree": 0}, "on_each_pair's_order": {"agree": 108, "disagree": 0, "too_close_to_tell": 12}, "mean_difference": 0.085, "mean_absolute_difference_as_percent_of_the_mean_size": 0.7, "mean_absolute_difference_in_changes_between_members_as_percent_of_their_mean_size": 5.7}}}]}